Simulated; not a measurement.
{"material": "amorphous Al₄₂Si₃₃Sr₂₅ oxide", "family": "silicate glasses and oxynitrides", "design": {"base": "Al", "second": "Si", "second_percent": 33, "third": "Sr", "third_percent": 25, "fourth": null, "fourth_percent": 0, "nitrogen": 0}, "nominal_atomic_percent": {"Al": 16.54, "O": 60.63, "Si": 12.99, "Sr": 9.84}, "method": "The learned potential PET-MAD-S 1.6 cooled 6 melts of about 100 atoms (starting temperature 3900 to 4300 K) at 86 to 95 K/ps, with its pressure corrected to DFT's, to 45% of their starting temperature, and then to 300 K in a few ps. r²SCAN+rVV10 then relaxed each glass's atoms and volume at 0 K. Springs kept the hot anions from pairing. So fast a quench leaves more disorder than a real glass has, and the composition may really crystallise or unmix. VASP then calculated the cells in r²SCAN+rVV10 at one k-point, without spin. A cell counts as relaxed if no force is over 0.15 eV/Å. A learned potential proposes how the ions follow a strain or a field, and directions in which it slides are pinned. That can leave one cell's modulus a fifth too high. The moduli are Voigt's averages, an upper bound. Neighbours are counted within 1.32 times the cation's usual distance to its three nearest anions, and their means are over the cations. The mean bond length averages each kind of bond's median. The formation energy is from the elements' crystals and molecules, whose runs had their own cutoff and k-meshes, with no correction. The electrons' responses are plain r²SCAN's. The spectrum is of independent electrons on a finer mesh, with the empty bands raised by HSE06's shift. Tauc's line is fitted where α is 30,000 to 200,000 per cm, and no gap is given where it ends well below the cells' lowest transitions. The index is at 633 nm, from ε∞ in a finite field, with that spectrum's dispersion.", "check_against_measurements": {"summary": "Against measurements on dense films and bulk glasses of oxides and oxynitrides, this method's mean error, and its root-mean-square error in a change, were: density 1% low and 5% (45 cases); Young's modulus 18% low and 21% (29 cases); index 1% high and 3% (34 cases); dielectric constant κ 3% low and 37% (76 cases); Tauc gap 13% low and 23% (31 cases, and 1 with no value). Over amorphous materials of all sorts, they were 1% high and 2% for 50 bond lengths, and 1% high and 13% for 53 coordination numbers. No formation energy or thermal conductivity was compared.", "properties": {"density": {"bar": "met", "least_change_taken_as_resolved": "12%"}, "Young's modulus": {"bar": "missed, with an error in a change of 21% (23% among films), against a bar of 11% and 64% for predicting no change", "least_change_taken_as_resolved": "26%"}, "refractive index": {"bar": "missed, with an error in a change of 4.1% among films, against a bar of 3.5% and 19% for predicting no change", "least_change_taken_as_resolved": "7%"}, "dielectric constant κ": {"bar": "missed, with an error in a change of 37% (45% among films), against a bar of 15% and 90% for predicting no change", "least_change_taken_as_resolved": "45%"}, "Tauc gap": {"bar": "missed, with an error in a change of 23%, against a bar of 9% and 39% for predicting no change", "least_change_taken_as_resolved": "26%"}, "mean bond length": {"bar": "missed, with an error in a change of 2.7% among films, against a bar of 2% and 22% for predicting no change", "least_change_taken_as_resolved": "4%"}, "mean coordination number": {"bar": "missed, with an error in a change of 13% (15% among films), against a bar of 10% and 69% for predicting no change", "least_change_taken_as_resolved": "17%"}}}, "density_g_per_cm3": {"mean": 3.159, "standard_error": 0.045, "cells": 6}, "youngs_modulus_gpa": {"mean": 77.387, "standard_error": 4.217, "cells": 6}, "refractive_index": {"mean": 1.606, "standard_error": 0.01, "cells": 4}, "static_dielectric_constant": {"mean": 8.154, "standard_error": 0.507, "cells": 4}, "tauc_gap_ev": {"mean": 6.06, "standard_error": 0.069, "cells": 4}, "mean_coordination": {"mean": 4.753, "standard_error": 0.053, "cells": 6}, "mean_bond_length_angstrom": {"mean": 2.033, "standard_error": 0.009, "cells": 6}, "formation_energy_ev_per_atom": {"mean": -3.198, "standard_error": 0.007, "cells": 6}, "reuss_lower_bound_on_youngs_modulus_gpa": 69.002, "neighbours": {"Al": {"O": {"number": 4.143, "median_distance_angstrom": 1.766}}, "O": {"Al": {"number": 1.122, "median_distance_angstrom": 1.766}, "Si": {"number": 0.862, "median_distance_angstrom": 1.63}, "Sr": {"number": 1.102, "median_distance_angstrom": 2.62}}, "Si": {"O": {"number": 4.0, "median_distance_angstrom": 1.63}}, "Sr": {"O": {"number": 6.763, "median_distance_angstrom": 2.62}}}, "spectrum": {"note": "Near and below the gap it includes the defect states that so fast a quench leaves.", "photon_energy_ev": [5.1, 5.6, 6.1, 6.6, 7.1, 7.6, 8.1, 8.6, 9.1], "epsilon_2": [0.001, 0.008, 0.044, 0.122, 0.232, 0.461, 0.765, 1.058, 1.425]}, "notes_on_the_results": {"remarks": ["HSE06's highest filled and lowest empty levels at Γ, which may be a defect's, lie 5.29, 5.36, 5.24, 4.97 eV apart in the cells. It puts the six levels on each side of the gap 1.11 eV further apart, on average, than r²SCAN does.", "Tauc's line is fitted to the cells' mean r²SCAN spectrum of independent electrons, raised by that much, where α is 30,000 to 200,000 cm⁻¹. α first reaches 10,000 cm⁻¹ at 6.25 eV and 100,000 cm⁻¹ at 7.65 eV.", "The cells' own indices are 1.618, 1.601, 1.625, 1.580, and those cells' mean density is 3.167 g/cm³."]}, "run_times": ["melt and quench on the learned potential PET-MAD-S 1.6 (with VASP's single points, to correct its pressure), 6 runs (97 to 104 atoms): 6,345 to 15,349 s each on 4 vCPUs (AMD EPYC).", "r²SCAN+rVV10 relaxation in VASP, 6 runs (97 to 104 atoms): 353 to 984 s each on 16 vCPUs (AMD EPYC, Intel Xeon).", "r²SCAN response to a field in VASP, 4 runs (99 to 104 atoms): 650 to 1,963 s each on 16 vCPUs (AMD EPYC, Intel Xeon).", "r²SCAN+rVV10 force constants in VASP, 4 runs (99 to 104 atoms): 605 to 729 s each on 16 vCPUs (AMD EPYC, Intel Xeon).", "r²SCAN+rVV10 elastic constants in VASP, 6 runs (97 to 104 atoms): 835 to 1,084 s each on 16 vCPUs (AMD EPYC, Intel Xeon).", "HSE06 levels in VASP, 4 runs (99 to 104 atoms): 130 to 241 s each on 16 vCPUs (AMD EPYC, Intel Xeon).", "r²SCAN optical spectrum in VASP, 4 runs (99 to 104 atoms): 412 to 779 s each on 16 vCPUs (AMD EPYC, Intel Xeon)."]}